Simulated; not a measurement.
{"formula": "SrAuZn2Al", "space_group": "Imm2", "property": "optical response and colour of a metal", "method": {"name": "r²SCAN", "program": "dft", "known_error": "In our tests on 21 metals, its reflectance near 633 nm missed the measured one by 4 percentage points in the median, but by 19 to 28 in copper, TiN and AuAl₂, and in an earlier test by 38 in VN."}, "notes": ["The spectrum is that of independent particles, without local fields or spin–orbit coupling. The free electrons' damping isn't calculated, but taken as 0.1 eV. The transitions between bands are smeared by 0.1 eV, and their lifetimes, which would smooth peaks and dips, are left out.", "A reflectance is a flat surface's at normal incidence, and the colour is that of its mirror reflection in daylight. They and ε are means over polarisations. The film is free-standing and has that mean ε, and the sunlight is AM1.5G. The sphere is far smaller than the wavelength, and a value for a range is a mean over photon energy.", "r²SCAN puts the filled d bands of Au too high, so any transitions from them begin too low, in a true metal by some tenths of an eV.", "The lowest plasmon is taken as the first energy at which ε₁ rises through zero with an ε₂ under 2, or under 5 if that zero is sharp. The strongest peak of energy loss can lie far higher. Over 8 eV ε₁ often grazes zero, so the plasmon can be many eV wide, and another zero could have counted. Its energy hasn't been tested against measurement."], "values": {"unscreened_plasma_energy_of_free_electrons_eV": 5.75, "least_unscreened_plasma_energy_over_polarisations_eV": 5.04, "polarisation_of_plasmon_and_onset": "along a", "lowest_plasmon_eV": 10.35, "interband_onset_eV": null, "reflectance_percent": {"450 nm": 59, "550 nm": 68, "633 nm": 71, "650 nm": 72}, "permittivity_at_633_nm": {"ε1": -14, "ε2": 16}, "interband_ε2": {"0.5 eV": 54, "0.75 eV": 23, "1 eV": 22, "1.25 eV": 33, "1.5 eV": 28, "2 eV": 15, "3 eV": 7.8, "5 eV": 4.3}, "plasmonic_quality_−ε1/ε2_at_633_nm": 0.87, "colour_CIELAB": {"L*": 86, "a*": -2, "b*": 7, "C*": 7}, "sunlight_absorbed_by_an_opaque_piece_percent": 31, "daylight_through_a_10_nm_film_percent": 28, "width_of_hyperbolic_range_eV": 0.0, "absorption_of_a_small_sphere_in_water_um2_per_um3": {"400 to 700 nm": 21, "700 to 1350 nm": 4.3}, "mean_interband_ε2_from_800_to_2500_nm": 30}, "structure": {"cell": {"a": 4.308, "b": 4.355, "c": 11.076}, "sites": [["Sr", "2a", 0, 0, 0], ["Au", "2a", 0, 0, 0.3805], ["Zn", "2a", 0, 0, 0.6193], ["Zn", "2b", 0, 0.5, 0.244], ["Al", "2b", 0, 0.5, 0.7503]], "relaxed_in": "r²SCAN", "starting_structure": "a calculated one from the Alexandria database"}, "ground_state": {"method": "r²SCAN", "program": "dft", "energy_above_hull_meV_per_atom": 31, "magnetic_order": "none"}, "notes_on_the_results": {"notes": ["The free electrons' plasma energy is 5.75 eV (6.3 along a, 5.9 along b and 5.0 along c). The plasmon is given for light polarised along a, where the crystal conducts best. With the transitions between bands, the lowest plasmon lies at 10.35 eV, where that polarisation's ε₁ rises through zero and ε₂, with the free electrons' part, is 1.1.", "Up to 8 eV, the mean ε₂ of the transitions between bands has a local peak of 33 at 1.3 eV. For light polarised along a, the ε₂ of the transitions between bands is already over 1 at 0.3 eV, the lowest energy that is looked at, so no onset is given. A clear window, in which it stays under 1 just above the plasmon, is looked for only where the plasmon lies under 5 eV.", "At 633 nm, by axis, ε is −17 + 12i along a, −10 + 18i along b and −16 + 19i along c. Depending on the polarisation, it reflects 77% along a, 65% along b and 72% along c, a contrast of 12 points.", "The absorption of a small sphere of it in water has no strong, clear peak between 0.5 and 5 eV, but rises to 117 μm² per μm³ by 5 eV. The sphere's plasmon needs ε₁ near −3.5 and a small ε₂.", "From 0.99 eV to 1.24 eV, ε₁ is negative for one polarisation and positive for another. But to count as hyperbolic it has to be larger in size than ε₂ in both, and no such range is 0.05 eV wide. Within that stretch it comes nearest at 1.08 eV, where ε is −20 + 37i along a, −14 + 17i along b and 6.6 + 33i along c."]}, "run_times": {"this_property": ["r²SCAN single point with independent-particle optics (5 atoms, 576 k-points, 66 bands, k·p interpolation between the k-points): 74 s on 4 vCPUs (AMD EPYC)."]}}